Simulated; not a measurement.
{"formula": "SbOF", "space_group": "Pnma", "property": "relaxed structure and formation energy", "method": {"name": "r²SCAN+rVV10", "program": "our DFT code", "known_error": "On crystals of molecules or chains in our tests, it missed measured formation enthalpies by 0.07 eV per atom and volumes by 3% on average; but in 131 F-rich crystals, r²SCAN+rVV10, mostly without a U, made every volume smaller than the measured one, by 6% on average. Its competing phases and elements may have used any of our builds. Put on one zero, their energies agreed within 0.13 meV per atom in nine of ten, but about one magnetic run in fifty ended in another state."}, "notes": ["A learned potential took the relaxation's first steps, and DFT finished it. No distortion of lower symmetry was looked for, except any that an order of spins or orbitals brings, so the crystal may be unstable against one.", "The values with spin–orbit coupling rest on a further run, with no atom moved. All the others leave it out. In our tests on six compounds, our DFT code and VASP differed by 0.01 eV per atom on average in the coupling's effect on the formation energy.", "The hull is built from a list of measured and predicted phases of these elements, in the same method. Most of those were relaxed by a learned potential and then loosely by DFT, which in a few left the potential's cell as it was.", "The formation energy is relative to rhombohedral Sb, O₂ molecules and F₂ molecules.", "The gap in r²SCAN+rVV10 is typically 20 to 30% too narrow, by our tests."], "values": {"formation_energy_eV_per_atom": -1.944, "energy_above_hull_meV_per_atom": 0, "cohesive_energy_eV_per_atom": 4.12, "band_gap_eV": 3.53, "gap_is_direct": false, "least_direct_gap_eV": 3.86, "density_g_per_cm3": 5.38, "volume_Å3_per_atom": 16.12, "magnetic_order": "none", "formation_energy_with_spin_orbit_eV_per_atom": -1.931, "band_gap_with_spin_orbit_eV": 3.5, "least_direct_gap_with_spin_orbit_eV": 3.84, "dimensions_of_bonding": 1, "is_polar": false, "nearest_neighbours_Å": {"Sb–F": 1.97, "Sb–O": 2.01}, "neighbours": {"Sb": "1 F at 1.97 Å and 3 O (1 at 2.01 and 2 at 2.16 Å) [SbFO₃, all to one side, with angles of 73, 84, 96 and 142°]", "O": "3 Sb (1 at 2.01 and 2 at 2.16 Å)", "F": "1 Sb at 1.97 Å"}, "shortest_distances_of_other_pairs_Å": {"Sb–Sb": 3.36}, "lowest_mixture_of_other_formulas": [{"formula": "Sb3O2F5", "space_group": "P2/c", "share_of_atoms": 0.667, "formation_energy_eV_per_atom": -2.178, "structure_is_from": "the Materials Project"}, {"formula": "Sb2O3", "space_group": "Pccn", "share_of_atoms": 0.333, "formation_energy_eV_per_atom": -1.449, "structure_is_from": "the Materials Project"}], "energy_above_that_mixture_meV_per_atom": -9}, "measured": ["Measured at an unlisted temperature: a = 8.873 Å, b = 4.099 Å and c = 5.483 Å (Åström and Andersson, Journal of Solid State Chemistry 6, 191, 1973; COD 1528321). The relaxed volume is 3.0% smaller. In the measured cell, the relaxed fractional coordinates put every atom within 0.04 Å of its measured place.", "Measured: volume 16.62 Å³/atom (diffraction)."], "structure": {"cell": {"a": 8.861, "b": 4.074, "c": 5.36}, "sites": [["Sb", "4c", 0.0718, 0.25, 0.2188], ["O", "4c", 0.4426, 0.25, 0.5891], ["F", "4c", 0.2666, 0.25, 0.0428]], "relaxed_in": "r²SCAN+rVV10", "before_relaxation": {"source": "a measured one from the Crystallography Open Database", "space_group": "Pnma", "cell": {"a": 8.873, "b": 4.099, "c": 5.483}, "sites": [["Sb", "4c", 0.0707, 0.25, 0.2124], ["O", "4c", 0.4458, 0.25, 0.5903], ["F", "4c", 0.2662, 0.25, 0.0473]]}}, "notes_on_the_results": {"notes": ["Through its 3 O and 1 F, Sb shares edges with 2 Sb, and corners with 2 Sb (Sb–O–Sb 142°).", "The strongest bonds, judged by their lengths, form chains, and the shortest contact between those is O–F at 2.89 Å.", "The Sb₂O₃ in the mixture lies 4 meV per atom below its usual form, which is in space group Fd-3m (COD 9007609).", "Another structure of this formula, one from the Materials Project in space group Pbca, whose strongest bonds, judged by their lengths, form layers, lies 1 meV per atom below the crystal, which counts as a tie, and has nearly the same volume.", "The relaxed crystal is itself among the listed phases, one from the Materials Project, and the Materials Project or the COD lists a sample in its space group.", "No moments survive from a start with parallel spins.", "The band gap is indirect, from Γ to a point near k = (0, 0.45, 0). The least direct gap lies at a point near k = (0.33, 0, 0). Here k is in the reciprocal axes of the conventional cell."]}, "run_times": {"relaxation_and_ground_state": ["Our DFT code, r²SCAN+rVV10 single point, 2 runs (12 atoms): 6 s (36 k-points) and 13 s (48 k-points, spin-polarised) on 4 vCPUs (AMD EPYC).", "Our DFT code, r²SCAN+rVV10 relaxation (12 atoms, 48 k-points, 8 steps): 20 s on 4 vCPUs (AMD EPYC).", "Our DFT code, r²SCAN+rVV10 relaxation (12 atoms, 180 k-points, 2 steps): 7 s on 16 vCPUs (AMD EPYC).", "Our DFT code, r²SCAN+rVV10 single point with band energies (12 atoms, 48 k-points, bands at 84 k-points): 7 s on 16 vCPUs (AMD EPYC).", "Our DFT code, r²SCAN+rVV10 single point with band energies, 2 runs (12 atoms, 48 k-points): 6 s (bands at 6 k-points) and 8 s (bands at 23 k-points) on 4 vCPUs (AMD EPYC).", "Our DFT code, r²SCAN+rVV10+SOC single point with band energies (12 atoms, 36 k-points, bands at 14 k-points): 9 s on 16 vCPUs (AMD EPYC).", "Together these used 9.7 vCPU-minutes."]}}